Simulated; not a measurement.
{"formula": "Cd2MnI6", "space_group": "P-31m", "property": "altermagnetism and spin splitting", "method": {"name": "r²SCAN+U+rVV10 (U = 1.7 eV on Mn)", "program": "dft", "known_error": "Its classing of a given order agreed with a second analysis for all 137 antiferromagnets in our tests, so it is as sure as the calculated order and structure."}, "notes": ["These values belong to the calculated collinear order, which may well not be the real one, and another order would have others.", "The values leave out spin–orbit coupling.", "The remaining notes are on the crystal's structure and ground state.", "In our tests on five chlorides and bromides, the gap in r²SCAN with a U was up to 1.5 eV too narrow.", "With spin–orbit coupling a gap in r²SCAN+U+rVV10 is usually too narrow, so it needn't be nearer the real one than the gap without.", "r²SCAN+U+rVV10 can choose the wrong magnetic order, or give one to a crystal that really has none."], "caution": "The crystal's structure or ground state is in some doubt; see the notes after the results.", "values": {"is_altermagnet": false, "largest_spin_moment_within_a_sphere_μB": 4.63}, "structure": {"cell": {"a": 7.299, "c": 6.882}, "sites": [["Cd", "2c", "1/3", "2/3", 0], ["Mn", "1a", 0, 0, 0], ["I", "6k", 0.3264, 0, 0.2473]], "relaxed_in": "r²SCAN+U+rVV10 (U = 1.7 eV on Mn)", "starting_structure": "a calculated one, made by putting other elements into a structure from the Materials Project or the Crystallography Open Database and relaxing it with the learned potential PET-OMat"}, "ground_state": {"method": "r²SCAN+U+rVV10", "program": "dft", "energy_above_hull_meV_per_atom": 2, "magnetic_order": "antiferromagnetic"}, "notes_on_the_results": {"notes": ["In the calculated order, spins are parallel out to 6.88 Å, and opposed in 2/3 of the Mn–Mn pairs at 7.30 Å and in 2/3 at 10.03 Å. The real crystal's pattern can be another.", "It isn't an altermagnet, since a translation takes one spin's atoms to the other's, which makes the two spins' bands the same at every k-point. None of the orders that were searched is one.", "The remaining notes are on the crystal's structure and ground state.", "The ground state's band edges weren't searched for again with spin–orbit coupling, so its gap with that may be too wide."]}}